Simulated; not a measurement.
{"formula": "Ag6ClF5", "space_group": "C2/m", "property": "refractive index and optical absorption", "method": {"name": "r²SCAN by independent particles, moved to HSE06's gap, without excitons, local fields, phonons or spin–orbit coupling", "program": "dft", "known_error": "In our tests on 54 crystals with direct gaps over 1.2 eV, it missed the refractive index measured below the gap by 3% on average, while Abbe numbers were about a quarter too high, and absorption near the edge was often only half the measured."}, "notes": ["The onsets share the error of HSE06's gap. In our tests on 80 compounds of Cu or Ag, HSE06 missed the measured gap by 0.35 eV on average, and was usually too narrow.", "The remaining notes are on the crystal's structure and ground state.", "r²SCAN puts Cu's and Ag's filled d levels too high, so such a compound's gap is typically 1 to 2 eV too narrow, and can close."], "caution": "Some of these results are doubtful; see the notes after them.", "structure": {"cell": {"a": 5.568, "b": 11.22, "c": 6.437, "beta": 113.02}, "sites": [["Ag", "4i", 0.288, 0, 0.7547], ["Ag", "8j", 0.2238, 0.3219, 0.7323], ["Cl", "2a", 0, 0, 0], ["F", "2d", 0, 0.5, 0.5], ["F", "4g", 0, 0.3243, 0], ["F", "4h", 0, 0.1561, 0.5]], "relaxed_in": "r²SCAN", "starting_structure": "a calculated one from the Alexandria database"}, "values": {"refractive_index_at_long_wavelengths": 2.01, "electronic_permittivity": 4.06, "refractive_index_at_589_nm": 2.11, "refractive_index_at_589_nm_by_polarisation": {"at 46° from c": 2.09, "at 23° from a": 2.1, "along b": 2.12}, "birefringence_at_long_wavelengths": 0.012, "birefringence_at_589_nm": 0.029, "abbe_number": null, "onset_of_direct_absorption_at_1_per_μm_eV": 2.77, "onset_above_band_gap_eV": 1.42, "onset_of_direct_absorption_at_10_per_μm_eV": 3.36, "direct_absorption_at_589_nm_per_μm": 0.46, "efficiency_of_an_ideal_solar_cell_0.5_μm_thick_by_direct_absorption_percent": 10.6}, "ground_state": {"method": "r²SCAN", "program": "dft", "energy_above_hull_meV_per_atom": 6, "magnetic_order": "none"}, "notes_on_the_results": {"notes": ["Every transition is moved up by 1.16 eV, which makes the least direct gap 1.47 eV, as in HSE06. The band gap in HSE06 is 1.35 eV, and without phonons nothing is absorbed between the two.", "The transition across r²SCAN's least direct gap, at Γ, is forbidden or nearly so: its Kane energy 2|p|²/m is under 0.01 eV. The first transition at that point whose mean Kane energy is 1 eV or more lies 2.91 eV higher.", "Direct absorption that is under 1 per μm, but can still matter in a thick piece, begins at the least direct gap of 1.47 eV.", "Some polarisation reaches 1 per μm at 1.75 eV, but from 2.03 to 2.56 eV none does, and only at 2.91 eV do they all. The first polarisation lies at 43° from c and the last at 33° from c, 76° apart. In between, the strongest absorption falls back to 0.78 per μm, at 2.36 eV.", "Up to 8 eV, the mean ε₂, smoothed by 0.1 eV, has a peak of 2.5 at 6.2 eV.", "Light of 589 nm lies above the direct gap, so the index there is the real part of a complex one, which we haven't tested and which can change fast with the wavelength. The mean index rises by 0.0815 from 656 to 486 nm, for an Abbe number of 13.6, which doesn't count, since the crystal absorbs at or near those wavelengths.", "Sunlight (AM1.5G) offers 34.7 mA/cm² above the band gap of 1.35 eV, of which a film 500 nm thick on a mirror, with no reflection at its front, absorbs 11.3 by direct transitions. With only the radiative loss of a perfect absorber with that gap, a film's efficiency would be 10.6%. That is as uncertain as the absorption near the edge.", "The shift exceeds the gap that it corrects, so the strength of the absorption near the edge is uncertain.", "A weaker band lies below the main absorption, and the onset at 1 per μm may be either's."]}, "run_times": {"this_property": ["HSE06 single point with band energies (12 atoms, 80 k-points, bands at 5 k-points): 72 s on 16 vCPUs (Intel Xeon).", "r²SCAN single point with independent-particle optics (12 atoms, 240 k-points, 117 bands, k·p interpolation between the k-points): 80 s on 4 vCPUs (Intel Xeon).", "r²SCAN single point with independent-particle optics (12 atoms, 240 k-points, 1 k-point for the optics, 15 empty bands): 36 s on 4 vCPUs (Intel Xeon).", "Together these used 27 vCPU-minutes."]}}